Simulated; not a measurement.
{"formula": "Sc6PdAl3", "space_group": "P2_1/m", "property": "Bader charges", "method": {"name": "r²SCAN, with Bader's analysis of the density", "program": "our DFT code", "known_error": "In our tests on over 100 crystals, our DFT code's and VASP's mean charges of an element differed by 0.01 e in the median, and by about 0.3 e at most, in perchlorates, where our DFT code's match a calculation with all the electrons."}, "notes": ["Sites are numbered by element in the order of the structure's list, and are given only where an element's atoms differ by 0.05 e or more.", "A Bader charge is not an oxidation state: in a salt it's usually smaller, and in an alloy it also counts how the atoms share the space.", "Our own script averages the atoms' charges, and gives any maximum of the density on a bond between two like atoms of a non-metal or metalloid to those atoms.", "Electrons between the atoms, as in an electride, count as an atom's unless the density has a maximum there."], "caution": "The crystal's structure or ground state is in some doubt; see the notes after the results.", "values": {"mean_charges_e": {"Sc": 1.25, "Pd": -2.32, "Al": -1.73}, "charges_of_unlike_sites_e": {"Sc1": 1.24, "Sc2": 1.42, "Sc3": 1.05, "Sc4": 1.18, "Sc5": 1.37, "Sc6": 1.25, "Al1": -1.5, "Al2": -2.15, "Al3": -1.53}, "mean_basin_volumes_Å3": {"Sc": 13.5, "Pd": 31.1, "Al": 29.7}}, "structure": {"cell": {"a": 8.342, "b": 4.837, "c": 10.595, "beta": 109.75}, "sites": [["Sc", "2e", 0.0404, 0.25, 0.42], ["Sc", "2e", 0.2587, 0.25, 0.0035], ["Sc", "2e", 0.361, 0.25, 0.3386], ["Sc", "2e", 0.4025, 0.25, 0.6355], ["Sc", "2e", 0.6571, 0.25, 0.1946], ["Sc", "2e", 0.8319, 0.25, 0.8341], ["Pd", "2e", 0.5484, 0.25, 0.9112], ["Al", "2e", 0.1022, 0.25, 0.716], ["Al", "2e", 0.7298, 0.25, 0.5275], ["Al", "2e", 0.9736, 0.25, 0.1269]], "relaxed_in": "r²SCAN", "starting_structure": "a calculated one from the Alexandria database"}, "ground_state": {"method": "r²SCAN", "program": "our DFT code", "energy_above_hull_meV_per_atom": 56, "magnetic_order": "ferromagnetic", "kind_of_order_is_decided_in_this_method": false}, "notes_on_the_results": {"notes": ["The remaining notes are on the crystal's structure and ground state.", "The magnetic order is undecided, since the lowest states are too close to rank with confidence. DFT often gives a metal weak moments that the real one lacks, so this one's may not be real."]}, "run_times": {"this_property": ["Our DFT code, r²SCAN single point with Bader charges (20 atoms, 240 k-points, spin-polarised): 3.2 min on 16 vCPUs (Intel Xeon)."]}}